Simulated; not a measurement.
{"formula": "MnSiO3", "space_group": "C2/c", "property": "band gap and magnetic moments under pressure", "method": {"name": "r²SCAN+U (U = 1.7 eV on Mn), from cells of slightly less and more volume with the shape and atoms relaxed, at 0 K", "program": "dft", "known_error": "In our tests of r²SCAN on nine mostly stiff crystals without moments, the gap's dE/d ln V was on average 1.0 eV from the measured one and its dE/dP 7 meV per GPa, though a soft crystal's error per GPa can be many times that, and those tests say nothing of a magnet's slopes."}, "notes": ["The remaining notes are on the crystal's structure and ground state.", "In our tests on oxides of divalent Mn or Ni, the gap in r²SCAN with a U was mostly too narrow, by up to 1.8 eV.", "r²SCAN+U can choose the wrong magnetic order, or give one to a crystal that really has none."], "caution": "The crystal's structure or ground state is in some doubt; see the notes after the results.", "structure": {"cell": {"a": 9.917, "b": 9.253, "c": 5.362, "beta": 109.28}, "sites": [["Mn", "4e", 0, 0.1018, 0.25], ["Mn", "4e", 0, 0.742, 0.25], ["Si", "8f", 0.2022, 0.4142, 0.2308], ["O", "8f", 0.1245, 0.0892, 0.661], ["O", "8f", 0.1258, 0.2611, 0.1393], ["O", "8f", 0.1477, 0.4832, 0.4637]], "relaxed_in": "r²SCAN+U (U = 1.7 eV on Mn)", "starting_structure": "a calculated one from the Materials Project"}, "values": {"gap_slope_with_pressure_meV_per_GPa": -15.0, "gap_slope_with_log_volume_eV": 1.2, "least_direct_gap_slope_with_log_volume_eV": 1.48, "log_moment_slope_with_log_volume": 0.04, "hydrostatic_bulk_modulus_GPa": 80.1}, "measured": ["Measured: bulk modulus 88 GPa (clinopyroxene HP-C2/c, high-pressure phase)."], "ground_state": {"method": "r²SCAN+U", "program": "dft", "energy_above_hull_meV_per_atom": 5, "band_gap_eV": 3.22, "magnetic_order": "antiferromagnetic"}, "notes_on_the_results": {"notes": ["With 2% less and more volume (steps of 0.02 in ln V), and the shape and atoms relaxed, in the same magnetic order, the pressure changes by +1.60 and −1.60 GPa, which is a bulk modulus of 80.1 GPa. Each 1% of volume changes a by 0.44%, b by 0.42% and c by 0.37%, and the angles too.", "The r²SCAN+U gap changes by −24 meV when squeezed and by +24 meV when stretched, so dE/d ln V is 1.20 eV and dE/dP is −15.0 meV per GPa.", "The least direct gap changes by −29 meV when squeezed and by +31 meV when stretched, so its dE/d ln V is 1.48 eV and its dE/dP is −18.5 meV per GPa.", "The integral of the spin density's size, which is 0.97 μB per atom, changes by −0.09% when squeezed and by +0.08% when stretched, so d ln m/d ln V is 0.04.", "The remaining notes are on the crystal's structure and ground state.", "The crystal lies 5 meV per atom above another structure of this formula, a measured one (COD 1544673) in space group P-1."]}, "run_times": {"this_property": ["r²SCAN+U relaxation in a fixed cell, 9 runs (20 atoms, 168 k-points, spin-polarised): from 31 s (2 steps) to 83 s (7 steps) on 16 vCPUs (AMD EPYC), summing to 7.9 min.", "r²SCAN+U single point with band energies, 3 runs (20 atoms, 168 k-points, bands at 59 k-points, spin-polarised): 20 to 29 s each on 16 vCPUs (AMD EPYC), summing to 78 s.", "Together these used 2.5 vCPU-hours."]}}